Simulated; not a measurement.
{"material": "amorphous SiO₂/largely crystalline HfO₂ with an oxide layer of 75% Ge and 25% Ta", "family": "dipole layers between amorphous silica and largely crystalline hafnia", "design": {"dopant": "Ta", "codopant": "Ge", "share": 75}, "added_cations_1e14_per_cm2": {"Ge": 5.44, "Ta": 1.81}, "method": "Learned potentials made this structure. NEP89 quenched the two films, and PET-MAD relaxed them, and then, with every mass set to 25 u, melted the middle of the stack at 5000 K, held it at 3200 K for 4.5 ps, cooled it to 1400 K in 9 ps and then to 100 K, and relaxed it. r²SCAN at 500 eV (PAW, Γ point, dipole correction) then relaxed it for up to 12 steps, towards 0.12 eV/Å. Atoms tagged 0 stayed where the potentials put them, and those tagged 2 moved as one body. The undoped stacks' and crystalline oxides' values were calculated beforehand in the DFT code, with the same PAW files. A threshold shift is the vacuum step of a blank, which is the same stack with a layer of HfO₂, less this stack's.", "check_against_measurements": "This method missed its check: for six elements, differences between mean shifts were 0.32 V off, where 0.25 was allowed and predicting no change gives 0.44. That supports a large change's direction, and not its size. The other quantities are unchecked. No measured shift was compared for Ge.", "limits": "There is no silicon channel, gate metal or fixed charge, and the layer was put at the interface by hand. The potentials have no explicit long-range electrostatics. PET-MAD's energies favour large dipoles more than r²SCAN's do, so it probably exaggerates differences between layers. The slab's free faces can set its gap. The melt's height is fixed by an assumed volume for each oxide, which the added thickness mostly repeats.", "note": "This is one small glass. Its step scatters from glass to glass by 0.6 to 1.2 V, depending on the layer, so only the mean of many is a prediction. A state's shares are as the DFT code divides it among the atoms, and another division would give other shares.", "zero_of_the_shifts": "The blank only adds HfO₂ to HfO₂, which should shift nothing, yet its vacuum step lies 0.26 ± 0.05 V from that of the stack with no layer, for an unknown cause. So the zero of these shifts is unsure by about that much, and those from the blank were mostly more negative than the measured ones. This layer's mean shift is negative from the blank and positive from the stack with no layer, so the calculation doesn't show which way it moves a threshold.", "threshold_shift_of_all_cells_V": {"mean": -0.209, "standard_error": 0.072, "cells": 126, "mean_from_the_stack_with_no_layer": 0.06}, "r2SCAN": {"vacuum_step_hafnia_less_silica_eV": -1.557, "slab_gap_eV": 3.977, "highest_filled_state_shares": {"O": 0.94, "Si": 0.0, "Hf": 0.05, "Ge": 0.0, "Ta": 0.0}, "lowest_empty_state_shares": {"O": 0.53, "Si": 0.01, "Hf": 0.13, "Ge": 0.25, "Ta": 0.09}, "threshold_shift_V": -0.07, "largest_force_left_eV_per_angstrom": 0.094, "dopants": {"Ge": {"effective_coordination_number": 4.08, "oxygen_bond_angstrom": 1.776, "share_of_its_oxygens_on_Si": 0.2, "share_of_its_oxygens_on_Hf": 0.55}, "Ta": {"effective_coordination_number": 5.08, "oxygen_bond_angstrom": 1.952, "share_of_its_oxygens_on_Si": 0.3, "share_of_its_oxygens_on_Hf": 0.4}}, "Si_O_Si_bridges": 44, "oxygens_on_one_Si": 8, "O_O_bonds": 0}, "structure_from_the_learned_potentials": {"cell_angstrom": [10.5, 10.5, 29.0], "elements": "O O O Si O Si Si Si O O O O O O Si O Si Si O O O O O O Si O Si O O Si Si Si O Si O O O Si Si O O O O O O O O Si O O O Si O Si O O O O O O Si O Si O Si O Si O Si O Si O O O O O O O Hf O O O O O O Hf Hf Hf O Hf O Hf O O Hf O O O O O O O O O O Hf O O Hf O O O O Hf O Hf Hf O O O O Hf O Hf O O Hf O O O Hf Hf O O Hf Hf Hf Hf O Hf Hf O O Hf O O Ge O O Ge Ta Ge Ge O O O O O O Ge O O O Ge O O O Ta O", "tags": "1010001111111110011110001100010101011111001110111010111000000010011100001121121121221222111112221212112112221122111122222121122111112122222122211111111111111111111111111", "positions_angstrom": [[2.21, 9.066, 10.872], [4.009, 0.845, 5.6], [1.331, 3.252, 12.376], [4.506, 9.771, 5.714], [3.148, 3.468, 6.067], [2.521, 4.906, 6.663], [2.65, 5.96, 9.34], [9.142, 2.975, 9.112], [4.719, 9.414, 11.644], [10.045, 6.126, 14.198], [6.504, 3.809, 12.266], [0.395, 9.577, 12.707], [3.923, 6.394, 10.26], [6.451, 7.19, 11.023], [5.451, 9.426, 13.081], [4.399, 2.02, 7.96], [7.486, 9.611, 5.906], [4.801, 1.202, 9.353], [2.196, 3.34, 14.935], [3.47, 0.76, 10.216], [5.93, 6.098, 18.484], [7.993, 0.663, 5.765], [10.472, 0.589, 6.149], [8.596, 8.468, 5.492], [3.303, 10.142, 11.37], [8.94, 7.324, 12.125], [9.773, 7.464, 6.048], [3.448, 8.718, 5.003], [9.188, 4.302, 8.177], [1.027, 2.798, 13.917], [3.411, 1.947, 6.662], [0.824, 8.543, 11.537], [0.634, 7.739, 5.158], [0.695, 4.005, 11.059], [2.069, 1.305, 7.32], [2.792, 0.106, 12.847], [5.029, 3.004, 14.375], [7.357, 7.391, 12.329], [10.128, 6.324, 12.608], [7.945, 3.091, 10.164], [2.666, 6.396, 5.955], [0.243, 10.16, 8.545], [10.332, 8.394, 10.271], [1.757, 7.281, 8.901], [10.061, 4.979, 11.711], [9.349, 5.873, 5.975], [5.717, 10.323, 9.269], [1.451, 10.285, 13.727], [1.015, 7.094, 12.237], [8.902, 1.745, 8.043], [5.511, 2.323, 10.276], [9.834, 4.478, 6.688], [1.769, 4.884, 10.204], [6.482, 3.551, 10.649], [10.498, 2.944, 10.031], [1.863, 9.152, 6.843], [10.144, 7.732, 7.624], [6.03, 9.548, 5.133], [9.42, 3.087, 5.883], [0.948, 4.583, 6.837], [9.185, 1.55, 6.443], [3.348, 5.159, 8.021], [5.518, 6.438, 9.953], [7.209, 9.273, 7.469], [2.166, 7.961, 5.729], [5.546, 0.468, 13.548], [0.488, 8.433, 8.796], [6.057, 4.912, 9.847], [1.078, 0.036, 7.205], [4.611, 9.432, 7.312], [5.838, 8.989, 8.267], [5.655, 7.423, 8.655], [8.386, 4.42, 20.013], [10.457, 9.569, 18.568], [1.677, 4.326, 23.944], [5.881, 4.304, 20.346], [8.377, 8.004, 20.157], [4.116, 0.817, 23.994], [9.812, 1.043, 18.474], [8.524, 2.758, 18.07], [1.712, 2.58, 21.988], [7.872, 9.012, 17.991], [1.676, 0.826, 23.941], [6.929, 7.821, 23.945], [0.589, 0.838, 20.294], [5.554, 4.32, 22.471], [0.305, 4.323, 22.469], [8.222, 6.069, 23.569], [0.88, 5.724, 18.352], [7.213, 2.672, 19.833], [3.074, 7.943, 20.148], [2.007, 6.028, 19.882], [5.252, 7.877, 16.604], [4.119, 4.319, 23.995], [5.553, 0.818, 22.472], [9.366, 0.822, 23.997], [3.05, 0.58, 19.683], [1.714, 9.571, 21.987], [0.922, 1.221, 14.122], [9.369, 4.321, 23.994], [5.382, 9.648, 18.491], [0.485, 7.704, 20.14], [9.685, 2.574, 22.179], [2.532, 8.879, 17.817], [1.651, 9.451, 15.088], [8.22, 9.569, 23.57], [9.69, 9.574, 22.181], [4.437, 2.569, 22.181], [6.988, 9.626, 19.846], [3.131, 4.296, 20.177], [6.964, 6.072, 21.986], [9.688, 6.072, 22.175], [8.844, 6.387, 18.282], [4.548, 4.383, 18.662], [5.832, 7.847, 20.326], [9.97, 4.409, 18.681], [8.219, 2.571, 23.572], [4.438, 9.568, 22.179], [6.965, 9.566, 21.988], [6.928, 4.323, 23.942], [1.678, 7.82, 23.938], [4.613, 1.07, 18.463], [1.714, 6.068, 21.982], [9.165, 6.286, 15.92], [0.612, 4.261, 20.409], [4.439, 6.069, 22.178], [0.302, 0.825, 22.471], [5.791, 0.919, 20.287], [3.326, 2.646, 18.346], [9.795, 4.45, 16.625], [1.757, 9.495, 19.787], [1.986, 2.551, 19.89], [9.37, 7.819, 23.991], [8.265, 0.787, 19.747], [0.305, 7.82, 22.466], [5.557, 7.818, 22.472], [2.969, 6.068, 23.567], [2.968, 2.571, 23.57], [4.118, 7.818, 23.995], [7.29, 6.151, 19.902], [2.97, 9.568, 23.569], [6.962, 2.57, 21.989], [6.925, 0.82, 23.942], [4.518, 7.728, 18.695], [5.878, 2.649, 18.356], [6.546, 10.424, 16.058], [9.626, 7.965, 18.813], [0.04, 7.682, 16.74], [6.942, 8.822, 12.949], [1.674, 8.272, 16.385], [8.914, 2.833, 15.911], [3.772, 3.127, 15.643], [4.352, 7.195, 15.191], [7.321, 2.219, 15.047], [0.581, 2.62, 18.443], [4.395, 1.451, 16.206], [10.017, 3.199, 14.401], [4.826, 5.692, 14.449], [4.566, 8.513, 14.087], [5.843, 1.247, 15.059], [9.68, 1.222, 16.436], [2.705, 7.008, 15.701], [7.788, 7.685, 15.607], [6.87, 8.805, 16.537], [4.352, 4.363, 16.647], [7.648, 4.7, 15.371], [3.434, 6.094, 18.423], [6.321, 4.582, 14.024], [7.042, 6.158, 13.299]]}, "structure_after_r2SCAN": {"cell_angstrom": [10.5, 10.5, 29.0], "elements": "O O O Si O Si Si Si O O O O O O Si O Si Si O O O O O O Si O Si O O Si Si Si O Si O O O Si Si O O O O O O O O Si O O O Si O Si O O O O O O Si O Si O Si O Si O Si O Si O O O O O O O Hf O O O O O O Hf Hf Hf O Hf O Hf O O Hf O O O O O O O O O O Hf O O Hf O O O O Hf O Hf Hf O O O O Hf O Hf O O Hf O O O Hf Hf O O Hf Hf Hf Hf O Hf Hf O O Hf O O Ge O O Ge Ta Ge Ge O O O O O O Ge O O O Ge O O O Ta O", "tags": "1010001111111110011110001100010101011111001110111010111000000010011100001121121121221222111112221212112112221122111122222121122111112122222122211111111111111111111111111", "positions_angstrom": [[2.202, 9.013, 10.902], [4.009, 0.845, 5.6], [1.188, 3.413, 12.381], [4.506, 9.771, 5.714], [3.148, 3.468, 6.067], [2.521, 4.906, 6.663], [2.615, 5.965, 9.318], [9.1, 2.974, 9.107], [4.672, 9.521, 11.586], [9.82, 6.068, 14.076], [6.432, 3.836, 12.247], [0.372, 9.526, 12.71], [3.874, 6.386, 10.252], [6.307, 7.178, 11.074], [5.385, 9.506, 13.023], [4.399, 2.02, 7.96], [7.486, 9.611, 5.906], [4.78, 1.196, 9.338], [1.908, 3.335, 14.961], [3.389, 0.733, 10.084], [5.566, 6.278, 18.408], [7.993, 0.663, 5.765], [10.472, 0.589, 6.149], [8.596, 8.468, 5.492], [3.232, 10.19, 11.304], [8.82, 7.373, 12.042], [9.773, 7.464, 6.048], [3.448, 8.718, 5.003], [9.188, 4.302, 8.177], [0.786, 2.879, 13.864], [3.411, 1.947, 6.662], [0.799, 8.504, 11.534], [0.634, 7.739, 5.158], [0.592, 4.065, 11.002], [2.069, 1.305, 7.32], [2.678, 0.297, 12.71], [4.743, 3.095, 14.27], [7.251, 7.405, 12.341], [9.97, 6.326, 12.507], [7.872, 3.078, 10.124], [2.666, 6.396, 5.955], [0.243, 10.16, 8.545], [10.32, 8.385, 10.256], [1.761, 7.302, 8.875], [9.896, 5.03, 11.54], [9.349, 5.873, 5.975], [5.72, 10.334, 9.258], [1.374, 10.421, 13.618], [0.908, 7.042, 12.217], [8.902, 1.745, 8.043], [5.434, 2.313, 10.313], [9.834, 4.478, 6.688], [1.695, 4.906, 10.154], [6.419, 3.549, 10.636], [10.447, 2.928, 10.03], [1.863, 9.152, 6.843], [10.144, 7.732, 7.624], [6.03, 9.548, 5.133], [9.42, 3.087, 5.883], [0.948, 4.583, 6.837], [9.185, 1.55, 6.443], [3.348, 5.159, 8.021], [5.463, 6.43, 9.943], [7.209, 9.273, 7.469], [2.166, 7.961, 5.729], [5.458, 0.546, 13.497], [0.485, 8.44, 8.789], [6.007, 4.908, 9.82], [1.078, 0.036, 7.205], [4.611, 9.432, 7.312], [5.838, 8.989, 8.267], [5.655, 7.423, 8.655], [8.0, 4.626, 19.939], [10.085, 9.685, 18.474], [1.277, 4.53, 23.887], [5.502, 4.517, 20.283], [7.942, 8.211, 20.244], [3.716, 1.021, 23.937], [9.441, 1.224, 18.415], [8.19, 2.966, 18.013], [1.312, 2.784, 21.93], [7.509, 9.174, 18.026], [1.276, 1.03, 23.883], [6.529, 8.025, 23.888], [0.193, 1.008, 20.219], [5.154, 4.524, 22.414], [-0.094, 4.527, 22.411], [7.822, 6.274, 23.511], [0.495, 6.001, 18.324], [6.849, 2.874, 19.774], [2.689, 8.135, 20.073], [1.653, 6.223, 19.836], [5.069, 8.058, 16.531], [3.719, 4.523, 23.938], [5.154, 1.023, 22.415], [8.967, 1.026, 23.939], [2.655, 0.77, 19.614], [1.314, 9.775, 21.929], [0.635, 1.294, 13.906], [8.97, 4.525, 23.937], [5.002, 9.855, 18.418], [0.084, 7.93, 20.174], [9.285, 2.778, 22.121], [2.265, 9.036, 17.733], [1.751, 9.747, 15.032], [7.82, 9.773, 23.513], [9.29, 9.778, 22.124], [4.037, 2.773, 22.124], [6.556, 9.838, 19.809], [2.753, 4.473, 20.104], [6.564, 6.276, 21.928], [9.288, 6.276, 22.118], [8.532, 6.649, 18.276], [4.176, 4.574, 18.584], [5.411, 8.041, 20.251], [9.62, 4.632, 18.642], [7.819, 2.775, 23.514], [4.039, 9.772, 22.121], [6.565, 9.77, 21.93], [6.529, 4.527, 23.884], [1.278, 8.024, 23.881], [4.241, 1.26, 18.399], [1.315, 6.272, 21.925], [9.072, 6.498, 15.811], [0.238, 4.47, 20.351], [4.039, 6.273, 22.121], [-0.097, 1.029, 22.414], [5.391, 1.12, 20.237], [2.958, 2.829, 18.273], [9.596, 4.636, 16.583], [1.398, 9.671, 19.708], [1.618, 2.726, 19.823], [8.97, 8.023, 23.934], [7.867, 0.979, 19.665], [-0.094, 8.024, 22.409], [5.157, 8.023, 22.414], [2.57, 6.272, 23.51], [2.569, 2.775, 23.512], [3.719, 8.022, 23.938], [6.881, 6.336, 19.852], [2.57, 9.772, 23.512], [6.562, 2.774, 21.931], [6.526, 1.024, 23.884], [4.145, 7.926, 18.584], [5.523, 2.832, 18.312], [6.399, 10.624, 16.018], [9.175, 8.201, 18.956], [-0.039, 7.846, 16.284], [6.858, 8.858, 12.934], [1.575, 8.452, 16.198], [8.659, 3.062, 15.867], [3.527, 3.24, 15.56], [4.266, 7.29, 15.096], [7.017, 2.511, 14.93], [0.209, 2.812, 18.406], [4.172, 1.587, 16.159], [9.786, 3.3, 14.363], [4.734, 5.77, 14.396], [4.45, 8.6, 13.984], [5.624, 1.387, 14.994], [9.345, 1.399, 16.398], [2.618, 7.158, 15.602], [7.641, 7.873, 15.582], [6.674, 8.976, 16.47], [4.058, 4.495, 16.567], [7.449, 4.833, 15.438], [3.072, 6.276, 18.366], [6.208, 4.588, 14.014], [7.004, 6.169, 13.332]]}, "run_times": ["melt and quench of 2 cells with the learned potential PET-MAD, 64 runs (169 atoms): 2,138 to 6,758 s each on 4 vCPUs (AMD EPYC, Intel Xeon).", "r²SCAN relaxation, 127 runs (169 atoms): 109 to 902 s each on 16 vCPUs (AMD EPYC, Intel Xeon).", "HSE06 single point, 4 runs (169 atoms): 449 to 876 s each on 16 vCPUs (AMD EPYC, Intel Xeon)."]}